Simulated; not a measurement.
{"formula": "CsF", "space_group": "Fm-3m", "property": "the electronic permittivity and Born charges in a chosen functional, on the same structure", "method": {"name": "the electrons' response, starting from the crystal as relaxed in r²SCAN", "program": "our DFT code", "settings": {"functional": "hse06"}, "run_in": "HSE06", "as_run": ["Our DFT code calculated the response to a field by perturbation theory in HSE06, on the structure from r²SCAN."], "by_quantity": ["birefringence: HSE06, on the structure from r²SCAN, of the electrons alone, at long wavelengths; in size", "electronic permittivity: HSE06, on the structure from r²SCAN", "refractive index: HSE06, on the structure from r²SCAN, of the electrons alone, at long wavelengths"], "in_general": "Perturbation theory in the chosen functional, with no U, gives the electrons' response to a uniform field, with local fields and exchange and correlation. The structure and magnetic order stay the ground state's, so a difference between functionals is the electrons' alone. Against about 20 crystals' measurements, the mean permittivity in PBEsol was typically 10% high, in r²SCAN 4% high and in HSE06 2% off, more at narrow gaps. Our DFT code, or in a repeat VASP, gives the permittivity and the Born charges, and our own scripts impose the crystal's symmetry and the charges' sum rule, and take square roots for the indices."}, "notes": ["Our DFT code calculated the response to a field by perturbation theory in HSE06, on the structure from r²SCAN."], "structure": {"cell": {"a": 6.012}, "sites": [["Cs", "4a", 0, 0, 0], ["F", "4b", 0.5, 0.5, 0.5]], "relaxed_in": "r²SCAN", "starting_structure": "a measured one from the Crystallography Open Database"}, "values": {"electronic_permittivity_in_HSE06": 2.22, "refractive_index_in_HSE06": 1.49, "birefringence_in_HSE06": 0}, "notes_on_the_results": {"notes": ["Electronic permittivity ε∞, with the ions held: 2.22. Well below the gap and above the vibrations, the mean gives a refractive index of 1.490.", "Born charges in e, as means over directions: Cs +1.31, F −1.31."]}, "run_times": {"this_calculation": ["Our DFT code, HSE06 single point (2 atoms, 4×4×4 k-mesh): 3 s on 16 vCPUs (Intel Xeon).", "Our DFT code, HSE06 DFPT permittivity and Born charges with their ground state (2 atoms, 4×4×4 k-mesh, 4×4×4 k-mesh for the field's response in a reduced basis, 3×3×3 k-mesh for the exact exchange in that response): 40 s on 16 vCPUs (Intel Xeon).", "Together these used 11 vCPU-minutes."]}}